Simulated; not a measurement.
{"material": "LaPt₅ on InP(001)", "family": "metallic compounds on III–V and II–VI semiconductors", "design": {"semiconductor": "InP", "face": "(001)", "contact": "LaPt5"}, "name": "LaPt₅ on InP(001)", "semiconductor": "InP", "semiconductor_face": "(001)", "contact": "LaPt5", "contact_structure": "relaxed from COD 1523073", "contact_space_group": "P6/mmm", "spin": "none, so any magnetic order is left out", "terminating_element": null, "segregated_element": null, "method": "Periodic cells of alternating semiconductor and contact, each with two interfaces and its own orientation of the contact, which takes the strain. The learned potential PET-MAD chose each cell's endings and arrangement. Our DFT code then relaxed all but the semiconductor's middle in r²SCAN (PAW, 480 eV). A barrier joins r²SCAN's Fermi level to the bulk's HSE06 band edges through the electrostatic potential in that middle, with spin–orbit coupling in the valence edge. It and the interface energy are means of the cell's two interfaces. The interface energy is against the bulk semiconductor and the strained contact, whose strain energy is the learned potential's, at the chemical potentials given, which are in the middle of any range that is left free, and against the pure element for any added atoms. That with no reservoir has each cell at the potentials that favour it least, of those that the two crystals allow. A relaxation has settled once its forces are under 0.12 eV/Å and the next step promises under 0.03 eV, or once they are under 0.35 eV/Å and two steps have gained under 0.03 eV.", "check_against_measurements": {"summary": "This method failed its comparison with measurements on such contacts. Against 47 published barriers of cleanly laid contacts on III–V crystals, nearly all pure metals and two on an antimony-covered face, it was 0.30 eV off (root mean square), and 0.19 eV too low on average. The difference between two contacts on one crystal was 0.22 eV off, which is worse than the 0.17 eV of predicting none, though the difference between two semiconductors under one metal did beat that. These compounds, the ordered alloys and interface energies are unchecked. So these values are this method's, and aren't known to be a real contact's.", "properties": {}}, "notes": ["every interface is clean and at 0 K; the search lets the outer 3 to 4 Å of each crystal mix, which for a reactive metal can take up most or all of the contact, as that may be only 11 Å thick", "the search is short and can miss the lowest arrangement, and the barriers have no image lowering or band bending", "the k-mesh is shifted to leave out the zone's centre, so states at a band's very edge aren't sampled; a negative barrier means that the Fermi level lies in the band, and its size is rough", "VASP supplied the band edges' small steps from the k-mesh to the true extrema, and the spin–orbit shift"], "caution": "Some of these results are doubtful; see the notes after them.", "electron_barrier_eV": 0.36, "hole_barrier_eV": 0.98, "hse06_band_gap_eV": 1.34, "interface_energy_J_per_m2": 0.17, "interface_energy_with_no_reservoir_J_per_m2": 0.77, "values_are": "means over the cells", "cells_without_a_result": 0, "barrier_standard_error_eV": 0.14, "barrier_standard_error_is": "from the 0.14 eV by which such a contact's cells usually scatter", "chemical_potentials_against_the_elements_eV": {"In": -0.38, "P": -0.38, "La": -2.51, "Pt": -0.5}, "cells": [{"contact_face": "(11-20)", "contact_strains_percent": [6.3, -0.7], "area_angstrom2": 87.1, "formula": "In40La13P44Pt55", "electron_barrier_eV": 0.36, "hole_barrier_eV": 0.98, "interface_energy_J_per_m2": 0.17, "rough_electron_barriers_at_the_semiconductors_upper_and_lower_faces_from_the_field_in_its_middle_eV": [0.25, 0.47], "k_mesh": [4, 4, 1], "largest_force_eV_per_angstrom": 0.111, "relaxation_settled": true, "thickest_mixed_layer_angstrom": 1.7, "contact_atoms": 68, "contact_atoms_over_3.6_angstrom_from_the_semiconductors": 41, "structure_from_the_learned_potential": {"lattice_angstrom": [[4.174, 8.349, 0.0], [-8.349, 4.174, 0.0], [-1.419, 0.768, 39.809]], "species": ["Pt", "Pt", "La", "Pt", "Pt", "La", "Pt", "Pt", "Pt", "Pt", "Pt", "Pt", "P", "P", "La", "La", "Pt", "Pt", "P", "Pt", "Pt", "P", "P", "Pt", "In", "In", "In", "In", "In", "P", "P", "P", "P", "P", "In", "In", "In", "In", "In", "P", "P", "P", "P", "P", "In", "In", "In", "In", "In", "P", "P", "P", "P", "P", "In", "In", "In", "In", "In", "P", "P", "P", "P", "P", "In", "In", "In", "In", "In", "P", "P", "P", "P", "P", "In", "In", "In", "In", "In", "P", "P", "P", "P", "P", "In", "In", "In", "In", "In", "P", "P", "P", "P", "P", "In", "In", "In", "In", "In", "La", "Pt", "P", "P", "P", "Pt", "P", "Pt", "Pt", "Pt", "La", "La", "Pt", "Pt", "Pt", "Pt", "Pt", "La", "La", "Pt", "Pt", "Pt", "Pt", "Pt", "Pt", "Pt", "Pt", "Pt", "Pt", "La", "La", "Pt", "Pt", "Pt", "Pt", "Pt", "Pt", "Pt", "Pt", "Pt", "Pt", "La", "La", "Pt", "Pt", "Pt", "Pt", "Pt", "Pt", "Pt", "Pt", "Pt", "Pt"], "cartesian_positions_angstrom": [[0.51, 8.855, -15.91], [-1.568, 4.687, -15.94], [-4.362, 5.942, -15.802], [-1.223, 1.852, -15.862], [3.354, 7.381, -15.797], [-2.222, 10.322, -15.7], [1.122, 3.337, -15.71], [0.827, 6.12, -15.651], [-7.425, 5.004, -14.476], [-5.306, 9.065, -14.436], [-3.206, 2.907, -14.431], [-1.349, 7.219, -14.357], [-6.368, 7.062, -13.539], [-3.338, 8.162, -13.377], [1.949, 8.22, -13.387], [-0.892, 4.365, -13.222], [-5.349, 3.799, -12.952], [-1.193, 9.334, -12.463], [-7.554, 3.934, -12.447], [-4.419, 6.323, -12.426], [-4.047, 10.152, -12.259], [-3.616, 2.487, -12.214], [-0.505, 7.109, -12.034], [0.37, 1.996, -12.016], [-2.536, 6.299, -10.469], [2.293, 6.242, -10.509], [-1.626, 2.158, -10.296], [-5.992, 6.246, -10.222], [-2.295, 10.312, -10.207], [2.087, 8.338, -8.961], [-2.065, 4.252, -8.901], [2.104, 4.24, -8.87], [-6.227, 4.106, -8.83], [-2.164, 8.234, -8.775], [0.016, 8.321, -7.436], [-4.129, 4.123, -7.38], [-4.212, 8.364, -7.3], [-0.016, 0.012, -7.404], [0.0, 4.226, -7.403], [-4.164, 2.041, -5.912], [-4.182, 6.227, -5.9], [-4.181, 10.471, -5.885], [-0.002, 2.113, -5.934], [0.01, 6.277, -5.899], [2.087, 6.262, -4.428], [-2.087, 2.087, -4.428], [-2.087, 6.262, -4.428], [-2.087, 10.436, -4.428], [-6.262, 6.262, -4.428], [2.087, 8.349, -2.952], [-2.087, 4.174, -2.952], [-2.087, 8.349, -2.952], [-6.262, 4.174, -2.952], [2.087, 4.174, -2.952], [-4.174, 8.349, -1.476], [0.0, 0.0, -1.476], [0.0, 4.174, -1.476], [0.0, 8.349, -1.476], [-4.174, 4.174, -1.476], [-4.174, 10.436, 0.0], [0.0, 2.087, 0.0], [0.0, 6.262, 0.0], [-4.174, 2.087, 0.0], [-4.174, 6.262, 0.0], [-2.087, 6.262, 1.476], [-2.087, 10.436, 1.476], [-6.262, 6.262, 1.476], [2.087, 6.262, 1.476], [-2.087, 2.087, 1.476], [-2.087, 8.349, 2.952], [-6.262, 4.174, 2.952], [2.087, 4.174, 2.952], [2.087, 8.349, 2.952], [-2.087, 4.174, 2.952], [0.0, 4.174, 4.428], [0.0, 8.349, 4.428], [-4.174, 4.174, 4.428], [-4.174, 8.349, 4.428], [0.0, 0.0, 4.428], [-0.008, 6.252, 5.931], [-4.147, 2.086, 5.899], [-4.229, 6.253, 5.893], [-4.126, 10.453, 5.928], [0.0, 2.091, 5.937], [-6.273, 6.301, 7.426], [2.115, 6.22, 7.354], [-2.091, 2.095, 7.384], [-2.155, 6.225, 7.336], [-2.011, 10.47, 7.405], [-2.169, 8.325, 8.781], [-6.246, 4.234, 8.915], [-6.115, 8.382, 8.937], [-2.195, 4.18, 8.92], [2.052, 8.287, 8.927], [0.086, 4.379, 10.247], [-0.198, 7.784, 10.26], [-4.118, 11.916, 10.347], [-4.035, 8.894, 10.514], [-4.449, 4.748, 10.717], [-2.376, 2.08, 11.025], [-0.523, 6.041, 12.26], [-0.009, 0.994, 12.524], [1.763, 6.093, 12.514], [-2.602, 7.453, 12.511], [-0.311, 3.348, 12.654], [-4.846, 2.742, 12.657], [-0.667, 8.796, 12.732], [-3.115, 5.26, 13.008], [2.147, 8.23, 13.252], [-3.564, 10.69, 13.637], [-5.8, 6.87, 13.667], [-2.78, 2.521, 13.833], [-4.928, 3.898, 14.65], [1.446, 5.663, 14.686], [-2.68, 7.87, 14.729], [-0.484, 1.602, 14.796], [-1.633, 4.682, 15.924], [0.447, 8.856, 16.069], [-4.774, 8.908, 16.122], [1.107, 3.375, 16.138], [3.245, 7.506, 16.106], [-4.381, 6.137, 16.167], [-2.262, 10.29, 16.173], [-6.84, 4.747, 16.224], [-4.667, 3.665, 17.347], [-2.651, 7.879, 17.416], [-0.632, 1.605, 17.419], [1.478, 5.819, 17.385], [-3.72, 11.013, 18.757], [-5.81, 6.851, 18.773], [1.844, 8.22, 18.727], [-0.262, 4.059, 18.668], [-2.667, 2.648, 18.751], [-0.585, 6.837, 18.719], [-0.911, 9.611, 18.748], [-2.979, 5.431, 18.67], [-0.575, 1.618, 20.064], [1.485, 5.778, 20.059], [-4.761, 3.711, 20.019], [-2.647, 7.874, 20.101], [0.483, 8.899, 21.365], [-1.607, 4.754, 21.279], [-2.348, 10.328, 21.397], [-4.403, 6.144, 21.346], [-6.825, 4.746, 21.358], [-4.785, 8.914, 21.392], [3.278, 7.496, 21.415], [1.137, 3.357, 21.439], [-4.768, 3.714, 22.696], [-2.739, 7.937, 22.781], [-0.53, 1.567, 22.702], [1.447, 5.8, 22.695]]}, "structure_relaxed_in_r2scan": {"lattice_angstrom": [[4.174, 8.349, 0.0], [-8.349, 4.174, 0.0], [-1.405, 0.771, 39.878]], "species": ["Pt", "Pt", "La", "Pt", "Pt", "La", "Pt", "Pt", "Pt", "Pt", "Pt", "Pt", "P", "P", "La", "La", "Pt", "Pt", "P", "Pt", "Pt", "P", "P", "Pt", "In", "In", "In", "In", "In", "P", "P", "P", "P", "P", "In", "In", "In", "In", "In", "P", "P", "P", "P", "P", "In", "In", "In", "In", "In", "P", "P", "P", "P", "P", "In", "In", "In", "In", "In", "P", "P", "P", "P", "P", "In", "In", "In", "In", "In", "P", "P", "P", "P", "P", "In", "In", "In", "In", "In", "P", "P", "P", "P", "P", "In", "In", "In", "In", "In", "P", "P", "P", "P", "P", "In", "In", "In", "In", "In", "La", "Pt", "P", "P", "P", "Pt", "P", "Pt", "Pt", "Pt", "La", "La", "Pt", "Pt", "Pt", "Pt", "Pt", "La", "La", "Pt", "Pt", "Pt", "Pt", "Pt", "Pt", "Pt", "Pt", "Pt", "Pt", "La", "La", "Pt", "Pt", "Pt", "Pt", "Pt", "Pt", "Pt", "Pt", "Pt", "Pt", "La", "La", "Pt", "Pt", "Pt", "Pt", "Pt", "Pt", "Pt", "Pt", "Pt", "Pt"], "cartesian_positions_angstrom": [[0.541, 8.836, -15.961], [-1.556, 4.67, -15.97], [-4.366, 5.935, -15.81], [-1.234, 1.867, -15.864], [3.308, 7.394, -15.871], [-2.237, 10.282, -15.708], [1.145, 3.333, -15.72], [0.828, 6.1, -15.675], [-7.495, 4.969, -14.51], [-5.28, 9.061, -14.447], [-3.25, 2.893, -14.449], [-1.326, 7.241, -14.404], [-6.448, 7.078, -13.568], [-3.297, 8.163, -13.41], [1.91, 8.193, -13.428], [-0.931, 4.358, -13.247], [-5.372, 3.835, -12.925], [-1.197, 9.355, -12.45], [-7.588, 3.861, -12.497], [-4.492, 6.411, -12.445], [-4.055, 10.086, -12.223], [-3.63, 2.524, -12.221], [-0.511, 7.12, -12.054], [0.398, 1.909, -12.023], [-2.558, 6.373, -10.509], [2.325, 6.248, -10.458], [-1.626, 2.144, -10.326], [-6.036, 6.23, -10.197], [-2.3, 10.344, -10.187], [2.085, 8.354, -8.946], [-2.061, 4.27, -8.959], [2.107, 4.228, -8.849], [-6.213, 4.108, -8.78], [-2.161, 8.254, -8.762], [0.011, 8.323, -7.424], [-4.089, 4.115, -7.383], [-4.206, 8.364, -7.286], [-0.023, 0.018, -7.39], [-0.019, 4.228, -7.42], [-4.16, 2.045, -5.905], [-4.18, 6.221, -5.896], [-4.181, 10.474, -5.876], [-0.006, 2.122, -5.93], [0.008, 6.272, -5.897], [2.087, 6.262, -4.428], [-2.087, 2.087, -4.428], [-2.087, 6.262, -4.428], [-2.087, 10.436, -4.428], [-6.262, 6.262, -4.428], [2.087, 8.349, -2.952], [-2.087, 4.174, -2.952], [-2.087, 8.349, -2.952], [-6.262, 4.174, -2.952], [2.087, 4.174, -2.952], [-4.174, 8.349, -1.476], [0.0, 0.0, -1.476], [0.0, 4.174, -1.476], [0.0, 8.349, -1.476], [-4.174, 4.174, -1.476], [-4.174, 10.436, 0.0], [0.0, 2.087, 0.0], [0.0, 6.262, 0.0], [-4.174, 2.087, 0.0], [-4.174, 6.262, 0.0], [-2.087, 6.262, 1.476], [-2.087, 10.436, 1.476], [-6.262, 6.262, 1.476], [2.087, 6.262, 1.476], [-2.087, 2.087, 1.476], [-2.087, 8.349, 2.952], [-6.262, 4.174, 2.952], [2.087, 4.174, 2.952], [2.087, 8.349, 2.952], [-2.087, 4.174, 2.952], [0.0, 4.174, 4.428], [0.0, 8.349, 4.428], [-4.174, 4.174, 4.428], [-4.174, 8.349, 4.428], [0.0, 0.0, 4.428], [-0.015, 6.252, 5.918], [-4.157, 2.084, 5.881], [-4.234, 6.256, 5.889], [-4.146, 10.445, 5.914], [0.007, 2.092, 5.926], [-6.278, 6.275, 7.45], [2.1, 6.203, 7.36], [-2.094, 2.101, 7.362], [-2.156, 6.232, 7.339], [-2.026, 10.461, 7.39], [-2.151, 8.328, 8.79], [-6.23, 4.186, 8.895], [-6.12, 8.366, 8.952], [-2.21, 4.184, 8.912], [2.025, 8.295, 8.91], [0.068, 4.393, 10.241], [-0.19, 7.74, 10.287], [-4.127, 11.894, 10.284], [-4.014, 8.904, 10.525], [-4.48, 4.883, 10.749], [-2.397, 2.098, 10.976], [-0.46, 6.013, 12.328], [-0.011, 0.964, 12.458], [1.797, 6.081, 12.565], [-2.583, 7.434, 12.53], [-0.333, 3.32, 12.628], [-4.79, 2.751, 12.638], [-0.697, 8.8, 12.737], [-3.08, 5.274, 13.069], [2.153, 8.25, 13.172], [-3.543, 10.753, 13.665], [-5.848, 6.852, 13.664], [-2.74, 2.526, 13.819], [-4.912, 3.887, 14.652], [1.454, 5.718, 14.741], [-2.683, 7.907, 14.736], [-0.444, 1.586, 14.772], [-1.619, 4.704, 15.905], [0.47, 8.866, 16.028], [-4.768, 8.915, 16.111], [1.123, 3.374, 16.151], [3.29, 7.486, 16.167], [-4.425, 6.167, 16.197], [-2.247, 10.29, 16.194], [-6.84, 4.72, 16.206], [-4.65, 3.664, 17.351], [-2.654, 7.883, 17.43], [-0.636, 1.606, 17.411], [1.507, 5.81, 17.428], [-3.712, 10.988, 18.814], [-5.824, 6.825, 18.815], [1.836, 8.225, 18.709], [-0.254, 4.054, 18.678], [-2.655, 2.658, 18.789], [-0.584, 6.82, 18.73], [-0.893, 9.6, 18.733], [-2.991, 5.437, 18.656], [-0.569, 1.595, 20.075], [1.477, 5.782, 20.098], [-4.779, 3.701, 20.034], [-2.611, 7.871, 20.13], [0.488, 8.888, 21.355], [-1.616, 4.728, 21.269], [-2.332, 10.324, 21.475], [-4.404, 6.146, 21.391], [-6.82, 4.748, 21.403], [-4.772, 8.914, 21.404], [3.285, 7.501, 21.463], [1.155, 3.35, 21.522], [-4.761, 3.729, 22.74], [-2.751, 7.927, 22.815], [-0.529, 1.582, 22.739], [1.481, 5.782, 22.752]]}}], "notes_on_the_results": {"notes": ["in cell 1 the two interfaces together are rich in the semiconductor's anions, as the search could choose among a face's endings and add atoms; a real contact with fewer to draw on could have another barrier", "in its cell the two crystals have mixed, so the interface isn't abrupt: the barrier there is that of the mixed layer found, and not of the contact's own crystal and face, and the interface energy includes the heat of that reaction, as far as this thin cell and short search let it go", "the search could add or remove atoms at the chemical potentials given, as if from a reservoir, and the interface energy includes what that gained; had the two crystals been their only source, with pure elements left over, the same cells would give 0.77 J/m², or less if those elements reacted in turn"]}, "run_times": ["structure search with the learned potential PET-MAD (152 atoms): 590 s on 16 vCPUs (Intel Xeon).", "r²SCAN relaxation in our DFT code (152 atoms): 249 s on 16 vCPUs (AMD EPYC).", "r²SCAN single point in our DFT code (152 atoms): 907 s on 60 vCPUs (Intel Xeon)."]}